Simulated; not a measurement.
{"formula": "NpHf2Se6", "space_group": "C2/m", "property": "magnetic ground state among collinear orders", "method": {"name": "r²SCAN+rVV10", "program": "dft", "known_error": "On compounds of Ce, Yb and the actinides in our tests, it told rightly whether a magnet has a net moment or is an antiferromagnet in 29 of 41, and gave moments to 30 of 43 that have no magnetic order."}, "notes": ["The moments are spins alone, and a site's is that within a sphere whose radius is about 0.4 of its atom's shortest bond.", "A label such as Se1 counts that element's sites, in the structure's order.", "The values with spin–orbit coupling rest on a further run, with no atom moved and the spins started along c. All the others leave it out. A small change in an actinide's spin doesn't show that the coupling matters little.", "A partly filled 5f shell has several states in r²SCAN, and a calculation can end in one that is up to 0.1 eV per atom above the lowest, with another gap and another ranking of the magnetic orders.", "The moments on neptunium are the spins alone, without the orbital moment, which opposes the spin and is usually as large or larger. The real moments on neptunium, and their order, may be quite different, or they may vanish.", "The fillings of the 5f orbitals in these states weren't compared, so some of the difference between them may not be a coupling of the spins.", "r²SCAN puts the filled 5f levels of neptunium too high and the empty ones too low, so the real gap may be much wider than r²SCAN's."], "caution": "Some of these results are doubtful; see the notes after them.", "values": {"magnetic_order": "antiferromagnetic", "kind_of_order_is_decided_in_this_method": true, "net_moment_μB_per_formula_unit": 0.0, "site_moments_μB": {"Np": [3.04, -3.04], "Se1": [0.03, -0.03]}, "with_spin_orbit": {"sizes_of_spin_moments_μB": {"Np": 2.86}}, "without_it_on_the_same_k_points": {"sizes_of_spin_moments_μB": {"Np": 3.04}}, "list_of_orders": [{"order": "the ground state's order (spins opposed in all of the Np–Np pairs at 3.87 Å, all at 7.73 Å and half at 8.64 Å)", "energy_meV_per_magnetic_atom": -65}, {"order": "spins opposed in all of the Np–Np pairs at 3.87 Å, half at 7.73 Å and half at 8.64 Å", "energy_meV_per_magnetic_atom": -65}, {"order": "spins opposed in all of the Np–Np pairs at 3.87 Å, none at 7.73 Å and half at 8.64 Å", "energy_meV_per_magnetic_atom": -64}, {"order": "spins opposed in none of the Np–Np pairs at 3.87 Å, all at 7.73 Å and all at 8.64 Å", "energy_meV_per_magnetic_atom": -1.4}, {"order": "parallel spins", "energy_meV_per_magnetic_atom": 0}]}, "structure": {"cell": {"a": 16.806, "b": 3.871, "c": 7.763, "beta": 102.48}, "sites": [["Np", "2a", 0, 0, 0], ["Hf", "4i", 0.3295, 0, 0.6585], ["Se", "4i", 0.1717, 0, 0.1021], ["Se", "4i", 0.1677, 0, 0.5815], ["Se", "4i", 0.4919, 0, 0.7348]], "relaxed_in": "r²SCAN+rVV10", "starting_structure": "a calculated one from the Alexandria database"}, "ground_state": {"method": "r²SCAN+rVV10", "program": "dft", "energy_above_hull_meV_per_atom": 63}, "notes_on_the_results": {"notes": ["By their coarse meshes of k-points, the list's energies can be several meV off.", "Spins are opposed in all of the Np–Np pairs at 3.87 Å. The spins form alternating (1 1 −1) layers, 3.4 Å apart.", "This is the lowest state found from 11 collinear starts. The list's distances and energies, per Np, are from rougher runs with fewer k-points, on the structure relaxed from parallel spins. With the two compared states relaxed and with the full k-points, this state lies 68 meV per Np below parallel spins. The list leaves out further states, from +150 up."]}}